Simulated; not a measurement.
{"formula": "CdSnAs2", "space_group": "I-42d", "property": "relaxed structure and ground state", "method": {"name": "rVV10", "program": "VASP 6.6.1", "in_general": "The crystal is relaxed with density functional theory in VASP, a plane-wave PAW code, using rVV10, a nonlocal van der Waals functional, with spin. DFT starts from a learned potential's guess (PET-MAD or PET-OMat) where that lies near the starting structure, and from the starting structure too where the guess goes far. A few collinear magnetic orders are tried wherever a moment survives, and the relaxation keeps the starting symmetry unless such an order lowers it. All this is at 0 K, for perfectly ordered crystals, without zero-point energy, spin–orbit coupling or a Hubbard U. VASP gives the energies, forces and stresses, and our own optimiser moves the atoms and the cell, with the stress corrected for the finite cutoff."}, "values": {"volume_Å3_per_atom": 29.87, "density_g_per_cm3": 5.3, "formation_energy_eV_per_atom": -0.105, "band_gap_eV": 0.0, "magnetic_order": "none"}, "structure": {"cell": {"a": 6.245, "c": 12.255}, "sites": [["Cd", "4a", 0, 0, 0], ["Sn", "4b", 0, 0, 0.5], ["As", "8d", 0.2518, 0.25, 0.125]], "relaxed_in": "rVV10", "starting_structure": "a calculated one from the Materials Project", "before_relaxation": {"space_group": "I-42d", "cell": {"a": 6.146, "c": 12.042}, "sites": [["Cd", "4a", 0, 0, 0], ["Sn", "4b", 0, 0, 0.5], ["As", "8d", 0.2546, 0.25, 0.125]]}}, "notes_on_the_results": {"notes": ["Relaxed CdSnAs₂: space group I-42d, 8 atoms in the primitive cell, 29.87 Å³ per atom, 5.30 g/cm³", "Neighbours: Cd has 4 As at 2.69 Å [CdAs₄ tetrahedron]. Sn has 4 As at 2.68 Å [SnAs₄ tetrahedron]. As has 2 Sn at 2.68 Å and 2 Cd at 2.69 Å.", "Formation energy: −0.105 eV per atom, from hcp Cd (space group P6_3/mmc), grey Sn (space group Fd-3m) and grey As (space group R-3m).", "Magnetism: no moments survive from a start with parallel spins.", "Band gap (rVV10): none, or under 0.05 eV, as the valence and conduction bands touch or nearly do. They are at most 0.01 eV apart, and the search goes no further. The density of states at the Fermi level, averaged over about 0.1 eV, is under 0.02 per eV per atom."]}, "run_times": {"this_calculation": ["VASP, rVV10 single point, 3 runs (8 atoms): from 44 s (3×3×3 k-mesh, spin-polarised, light settings) to 58 s (5×5×5 k-mesh) on 16 vCPUs, summing to 2.7 min.", "The learned potential PET-OMat, finite-difference Hessian to precondition DFT's relaxation (8 atoms): 7 s on 4 vCPUs (AMD EPYC).", "VASP, rVV10 relaxation (8 atoms, 75 k-points, 3 steps): 98 s on 16 vCPUs (AMD EPYC).", "VASP, rVV10 single point with band energies (8 atoms, 5×5×5 k-mesh, bands at 314 k-points): 5.7 min on 16 vCPUs (AMD EPYC).", "Together these used 2.7 vCPU-hours."]}}